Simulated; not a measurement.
{"formula": "VCrGaN", "space_group": "P-3m1", "property": "magnetic ground state among collinear orders", "method": {"name": "r²SCAN", "program": "dft", "known_error": "On metals of V to Ni other than oxides and halides in our tests, it told rightly whether a magnet has a net moment or is an antiferromagnet in 82 of 96, made strong magnets' net moments 14% too large on average, and gave moments to 13 of 22 that have no magnetic order. Its competing phases and elements may have used any of our builds. Put on one zero, their energies agreed within 0.13 meV per atom in nine of ten, but about one magnetic run in fifty ended in another state."}, "notes": ["The moments are spins alone, and a site's is that within a sphere whose radius is about 0.4 of its atom's shortest bond.", "Plain r²SCAN's moments in the antiferromagnetic metals that we tested were about right where the measured ones are large, but 1 to 2 μB too high where those are about 2 μB or less. Plain r²SCAN also gives moments, small or large, to many metals that have no magnetic order."], "caution": "Some of these results are doubtful; see the notes after them.", "values": {"magnetic_order": "antiferromagnetic", "kind_of_order_is_decided_in_this_method": true, "net_moment_μB_per_formula_unit": 0.0, "site_moments_μB": {"V": [0.79, -0.79], "Cr": [2.27, -2.27]}, "list_of_orders": [{"order": "the ground state's order (spins opposed in 2/3 of the V–V pairs at 2.73 Å, 2/3 of the Cr–Cr pairs at 2.81 Å, 1/3 of the V–V pairs at 3.99 Å and 1/3 of the Cr–Cr pairs at 4.04 Å)", "energy_meV_per_magnetic_atom": -72}, {"order": "spins opposed in 1/3 of the V–V pairs at 2.73 Å, 2/3 of the Cr–Cr pairs at 2.81 Å, 2/3 of the V–V pairs at 3.99 Å and 1/3 of the Cr–Cr pairs at 4.04 Å", "energy_meV_per_magnetic_atom": -69}, {"order": "spins opposed in 2/3 of the V–V pairs at 2.73 Å, 1/3 of the Cr–Cr pairs at 2.81 Å, 1/3 of the V–V pairs at 3.99 Å and 2/3 of the Cr–Cr pairs at 4.04 Å", "energy_meV_per_magnetic_atom": -63}, {"order": "spins opposed in 1/3 of the V–V pairs at 2.73 Å, 1/3 of the Cr–Cr pairs at 2.81 Å, all of the V–V pairs at 3.99 Å and all of the Cr–Cr pairs at 4.04 Å", "energy_meV_per_magnetic_atom": -51}, {"order": "parallel spins (no moment on V)", "energy_meV_per_magnetic_atom": 0}]}, "structure": {"cell": {"a": 2.897, "c": 12.913}, "sites": [["V", "2d", "1/3", "2/3", 0.0858], ["Cr", "2d", "1/3", "2/3", 0.4111], ["Ga", "2d", "1/3", "2/3", 0.7518], ["N", "1a", 0, 0, 0], ["N", "1b", 0, 0, 0.5]], "relaxed_in": "r²SCAN", "starting_structure": "a calculated one from the Open Quantum Materials Database"}, "ground_state": {"method": "r²SCAN", "program": "dft", "energy_above_hull_meV_per_atom": 75}, "notes_on_the_results": {"notes": ["By their coarse meshes of k-points, the list's energies can be several meV off.", "Spins are opposed in 2/3 of the V–V pairs at 2.78 Å and in 2/3 of the Cr–Cr pairs at 2.84 Å. The pairs that N bridges at over 140° are V–N–V at 4.01 Å (180°), 1/3 opposed; and Cr–N–Cr at 4.06 Å (180°), 1/3 opposed.", "This is the lowest state found from 14 collinear starts. The list's distances and energies, per V or Cr atom, are from rougher runs with fewer k-points, on the structure relaxed from parallel spins. With the two compared states relaxed and with the full k-points, this state lies 81 meV per V or Cr atom below parallel spins. The list leaves out further states, from −59 up.", "By our own fit to the orders' energies, the couplings compete. So a non-collinear order, which this search leaves out, is likely to be lower.", "In its magnetic order, a distortion strains the crystal by up to 0.3% and shifts atoms by up to 0.04 Å, which is averaged out in the structure that is given. Before that averaging, Cr has 3 N (1 at 1.99, 1 at 2.03 and 1 at 2.06 Å)."]}}